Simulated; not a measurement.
{"formula": "Y6InSe3", "space_group": "P2_1/m", "property": "orbital make-up of the electronic states", "method": {"name": "r²SCAN+rVV10, with Löwdin's projections of the states", "program": "our DFT code", "known_error": "In our tests on 61 crystals, our DFT code and VASP agreed within 0.05 eV on a centre and 1 point on a share nine times in ten, but another choice of orbitals often changes a share by 10 to 60% of itself, and typically moves a centre by 0.1 eV, or by 0.3 for an early metal's d and 0.7 for a metal's p."}, "notes": ["Our DFT code projects the states on free atoms' orbitals, made orthogonal by Löwdin's method, and our own script averages over energy, so counts and shares are approximate.", "A shell's centre is the mean energy of the middle 80% of its filled states, over all its element's atoms, and its marks are the means around their 10% and 90% points. Its count includes its share of the bonds, so a formally empty shell has one too.", "Energies are from the Fermi level, and states are counted down to −17 eV. A shell may have gaps between its marks, so its centre is a mean and needn't be a level. Weight in a distant band can pull a mark far out, and the centre too.", "Densities of states are of both spins, and are converged to about 5%, except beside narrow peaks and in dips. Those at the Fermi level are averaged over about 0.1 eV, so beside a steep edge they take in its tail.", "The rest of the states lies in shells that aren't named, such as most elements' outer s, or in no orbital, as between the atoms. Most metals' empty p shells aren't projected on, so their neighbours' counts and shares take in part of that weight.", "The d shell of Y is wide enough to take in part of the neighbours' states, so its weight in the filled states and at the Fermi level can be too high.", "These states are calculated without spin–orbit coupling, which would split In 5p and Se 4p.", "The remaining notes are on the crystal's structure and ground state.", "r²SCAN+rVV10 can give a metal moments that are too large, or that the real one lacks, and can choose the wrong order."], "values": {"filled_shells": {"Y 4d": {"electrons_per_atom": 2.1, "centre_eV": -2.16, "lower_mark_eV": null, "upper_mark_eV": -0.3}, "In 5s": {"electrons_per_atom": 1.2, "centre_eV": -5.6, "lower_mark_eV": -6.6, "upper_mark_eV": -4.2}, "In 5p": {"electrons_per_atom": 2.6, "centre_eV": -1.52, "lower_mark_eV": -3.2, "upper_mark_eV": -0.7}, "Se 4p": {"electrons_per_atom": 4.5, "centre_eV": -4.86, "lower_mark_eV": -5.7, "upper_mark_eV": -4.0}}, "states_at_the_fermi_level_per_eV_per_atom": 0.51, "mean_states_per_eV_per_atom_in_ranges_from_the_fermi_level": {"−1.5 to 0 eV": 0.7, "−0.3 to 0 eV": 0.54, "0 to 0.3 eV": 0.47, "0 to 1.5 eV": 0.65}, "shares_at_the_fermi_level_percent": {"Y 4d": 83, "In 5p": 4, "Se 4p": 3, "the rest": 10}, "states_at_the_fermi_level_per_eV_per_atom_of_its_element": {"Y 4d": 0.71, "In 5s": 0.011, "In 5p": 0.21, "Se 4p": 0.049}}, "structure": {"cell": {"a": 11.841, "b": 3.948, "c": 12.053, "beta": 107.47}, "sites": [["Y", "2e", 0.0016, 0.25, 0.3582], ["Y", "2e", 0.1171, 0.25, 0.9261], ["Y", "2e", 0.3678, 0.25, 0.5289], ["Y", "2e", 0.5808, 0.25, 0.9056], ["Y", "2e", 0.7018, 0.25, 0.2505], ["Y", "2e", 0.7753, 0.25, 0.737], ["In", "2e", 0.4487, 0.25, 0.3039], ["Se", "2e", 0.0619, 0.25, 0.1452], ["Se", "2e", 0.352, 0.25, 0.9231], ["Se", "2e", 0.8317, 0.25, 0.507]], "relaxed_in": "r²SCAN+rVV10", "starting_structure": "a calculated one from the Alexandria database"}, "ground_state": {"method": "r²SCAN+rVV10", "program": "our DFT code", "energy_above_hull_meV_per_atom": 82, "magnetic_order": "antiferromagnetic"}, "notes_on_the_results": {"notes": ["Part of Y 4d lies far down, among the s bands, which pull its lower mark down to −7.4 eV, so that isn't given as a value.", "Within 1.5 eV of the Fermi level the density of states, per eV and atom and averaged over about 0.1 eV, is highest (0.92) at −1.00 eV. It stays above half of that from −1.43 to +0.13 eV. Within 1.5 eV of the Fermi level it is lowest (0.31) at the lower end of that range."]}, "run_times": {"this_property": ["Our DFT code, r²SCAN+rVV10 single point with density of states (40 atoms, 81 k-points, 340-point k-mesh for the density of states, spin-polarised): 24 min on 16 vCPUs (Intel Xeon)."]}}